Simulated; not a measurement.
{"defect": "a dangling bond on Si, backed by two Si and one O", "passivant": "F", "place": "0.5 Å into the Si from interface 4, the lower (001) face of Si under SiO₂", "stack": "Al-doped HfO₂/SiO₂ on Si(001)", "series": ["one dangling bond's passivants (at H116, a dangling bond on Si, backed by two Si and one O) in a stack of Al-doped HfO₂/SiO₂ on Si(001), by the passivant", "F on the dangling bonds in a stack of Al-doped HfO₂/SiO₂ on Si(001)"], "model": "The clean cell has 290 atoms and is 10.9 × 10.9 Å in the plane. It repeats 16 Å of Si, 6 Å of amorphous SiO₂, 11 Å of amorphous HfO₂ and 5 Å of amorphous SiO₂, with no vacuum. The cell is a periodic stack of 16 Å of Si(001), at its own r²SCAN lattice in the plane, and 11 Å of amorphous HfO₂, of about 9.2 g/cm³, with 6 Å of amorphous SiO₂ between them on each side. Two Al atoms (1.7×10¹⁴ cm⁻²) lie at each interface of the SiO₂ with the HfO₂, as a dipole layer. The channel's two faces have 24 Si–O and 4 Si–H bonds, and 2 Si–Si between their own atoms. The film has just enough oxygen to close every shell. The learned potentials NEP89 and PET-MAD melted the film and cooled it over about 160 ps, with restraints that kept the faces' chosen bonds, the layers and a small dipole, and kept it from crystallising. It was chosen from several such quenches for a clean gap and a weak field in the channel, in r²SCAN. r²SCAN made and undid 24 defects in it, to let it settle, and relaxed its atoms and its period. A real interface has many local structures, and this is only one model.", "method": "Plane-wave PAW DFT in our DFT code, with waves that fade out about a cutoff of 510 eV and end at 561, the one k-point (¼, ¼, ¼) and 0.01 eV of Gaussian smearing. The meta-GGA r²SCAN and the screened hybrid HSE06 each relaxed all the atoms, at a fixed lattice. The learned potential PET-MAD, which knows no charge, relaxed 10 starts of the bare defect and 40 with the passivant, and proposed their forms. Rough neutral single points, and then the relaxed states' orbitals, suggested which charges could be stable with the Fermi level between about -1.6 and 2.7 eV on HSE06's scale below. No charge past ±4 was tried, nor past ±2 in a cell that differs from the clean one only by an O atom or an added H. r²SCAN relaxed the likeliest forms, and any that were built by rule, with the charge +1, 0 or −1 when bare and 0 with the passivant. In each charge that the passivated one held, it also relaxed any new form among the lowest two that another learned potential found from those forms and 32 or more distortions. For the passivated defect that search had two rounds, whose starts and forms are counted together, repeats included. The second had more and other distortions, and handed up to twice as many forms to r²SCAN. HSE06 relaxed the lowest of them, and further starts. Each charge's lowest state was then solved again with a free spin and a search for lower electronic states. A charge counts only if it stays at the defect, and its periodic images are removed by this study's own solution of Komsa and Pasquarello's model for layered dielectrics. The single points are only of the charges that HSE06 holds. So small a cell can't show a shallow level. A layer's band edges are calculated apart, in the same functional on a k-mesh, and lined up by the potential at its inner atoms. They are the bulk material's, and lack a thin layer's confinement, though a monolayer's are those of the lone sheet. A crystal's have r²SCAN's shift from spin–orbit coupling, which nothing else has, and a glass's lie in the tails of its bands. No energy has vibrations or temperature.", "known_errors": "Against 10 measured activation energies of H₂'s reaction with dangling bonds and of the H's loss, with zero-point terms, HSE06 was 0.35 eV off on average (16% of their size). That missed our marks, but beat predicting no change between like cases. The others' mean misses were: HISS 0.36 eV (17%), r²SCAN 0.39 eV (18%). At the Si and Ge of a channel, its barriers counted from H₂ in the gas were on average 0.33 eV too low (21%), and its energies to free an H atom 0.48 eV too high (18%). Some of the measured barriers count from H₂ dissolved in the oxide, which could move that first error by 0.1 eV (6%) either way. Those are all in Si, SiGe, SiC or SiO₂, and no other material's, passivant's or step's energy was checked. r²SCAN's anharmonic X–H stretches were on average 2.6% from 12 measured ones, some of them on free surfaces. That failed our check, as it did no better between like cases than predicting no change. Against 10 measured levels of dangling bonds at Si and SiC under SiO₂, HSE06 was 0.58 eV off on average (28% of the gap). That failed our check, as it did no better between like cases than predicting no change. On Si its +1/0 levels were on average 0.31 eV too low (28%), and its 0/−1 levels 0.13 eV too high (12%). On SiC those of a C adatom over a second-layer C, which may not be the measured centre, were 2.01 eV too high (62%). Against 46 measured levels of main-group defects in bulk crystals, placed in the middle of such stacks' channels, HSE06 gave a value for 43, and was 0.13 eV off on average (7% of the gap). That missed our marks, but beat predicting no change between like cases. Against 24 measured levels of transition metals placed likewise, HSE06 was 0.18 eV off on average (13% of the gap). That passed our check. Against 9 measured levels in insulators, which are less surely assigned, HSE06 gave a value for 7, and was 0.54 eV off on average (8% of the insulator's calculated gap), mostly too low. That missed our marks, but beat predicting no change between like cases. Against 36 measured valence offsets at insulators, HSE06 was 0.73 eV off on average (36% of their size), mostly too low. That missed our marks, but beat predicting no change between like cases. HSE06's isotropic hyperfine couplings were a median of 22% from 9 measured ones. That missed our marks, but beat predicting no change between like cases. A 4×4 k-mesh moved r²SCAN's formation energies of seven defects by up to 0.03 eV (about 1%) in a stack on Si that is 12 Å wide, and a Si vacancy's by 0.18 eV (about 5%) in one of 11 Å. The search for forms had one round unless the method says two, and it can miss a lower one, above all in a glass. After one round, a harder search put some charge over 0.1 eV lower in r²SCAN in 18 of 70 random defects, by 0.55 eV on average (19% of those formation energies) and up to 1.3. After two, a third round did so in 8 of 50 others, by 0.47 eV on average (23% of those formation energies) and up to 1.0. A state with fewer than two unpaired electrons had our DFT code's light search for lower electronic states, and its standard one lowered none of 180 such states. In 139 defects, VASP's r²SCAN levels on the same structures differed by 0.02 eV on average (0.8% of the first layer's HSE06 gap). In 73 cases drawn at random, a wider search from another seed found a passivated form over 0.1 eV lower in r²SCAN for 21, by up to 3.44 eV (74% of its binding energy). In 69 cases, VASP's r²SCAN binding energy on the same structures differed by 0.03 eV on average (0.5%).", "notes": ["The stack was built round an H atom at this site, so a larger passivant may have less room than one that was there as the insulator grew.", "In each charge the search preferred forms in which the passivant stays as a cap on that atom. One with other bonds can be lower.", "The lone interstitial: In HSE06's charge +1 it brings the new bonds Si54–F291 and Si57–F291. In HSE06's charge −1 it brings the new bond Si40–F291.", "Bare: At a level outside the gap of Si, one of the two charges would in time give its carrier to those bands. It stays at the defect here, since this thin cell's gap is wider or its own atoms hold it.", "With the passivant: No other charge was run, as no form had an orbital at the defect that could take one in that range. This cell can't show a shallow level.", "With the passivant: The defect may have further levels in its own layer's wider gap, since a charge whose orbital lies in the bands of Si can't be kept on it here."], "conventions": "Edges, levels and orbitals count from each functional's own valence edge of Si, where that layer comes nearest to the bare defect, though a lone interstitial inside that layer counts from the edge at its own place. A built-in field makes that edge vary with depth, which moves any energy that changes the charge. A binding energy is what it takes to remove the passivant, and a reaction energy is negative where passivation gives energy off. An energy at an edge or at mid-gap has the Fermi level there in Si, and each defect in its lowest held charge. Atoms keep their numbers in the clean stack, added ones follow those, and z runs across the layers. Each near atom is at its periodic image nearest the defect, so a bond may cross the cell's edge. An IAO charge is an atom's charge in our DFT code's intrinsic atomic orbitals.", "band_edges_eV": {"HSE06": {"Si": {"valence": 0.0, "conduction": 1.13}, "amorphous HfO₂": {"valence": -3.56, "conduction": 2.0}, "amorphous SiO₂": {"valence": -3.81, "conduction": 3.66}}, "HISS": {"Si": {"valence": 0.0, "conduction": 1.41}, "amorphous HfO₂": {"valence": -3.96, "conduction": 2.39}, "amorphous SiO₂": {"valence": -4.33, "conduction": 4.21}}, "TASK": {"Si": {"valence": 0.0, "conduction": 1.0}, "amorphous HfO₂": {"valence": -3.31, "conduction": 2.01}, "amorphous SiO₂": {"valence": -3.6, "conduction": 4.89}}, "r²SCAN": {"Si": {"valence": 0.0, "conduction": 0.76}, "amorphous HfO₂": {"valence": -2.96, "conduction": 1.49}, "amorphous SiO₂": {"valence": -3.19, "conduction": 3.17}}, "G₀W₀ from HSE06, in the bulk crystal, on HSE06's scale, with no like correction to the defect's levels": {"known_error": "G₀W₀'s edges aren't shown to be better than the hybrids'. It has no vertex terms or vibrations, its gap of Si is 1.41 eV, or 26% over the 1.12 measured at room temperature, and a start from r²SCAN made seven crystals' gaps 6 to 15% narrower.", "Si": {"valence": -0.55, "conduction": 0.86}}}, "binding_energy_eV": {"against a free F atom": {"with both in charge 0": {"HSE06": 6.23, "HISS": 6.35, "r²SCAN": 6.36}, "at the valence edge": {"HSE06": 5.95, "HISS": 5.96, "r²SCAN": 6.36}, "at mid-gap": {"HSE06": 6.23, "HISS": 6.35, "r²SCAN": 6.36}, "at the conduction edge": {"HSE06": 6.23, "HISS": 6.35, "r²SCAN": 6.36}}, "against interstitial F, as found at one place 6.6 Å into the Si": {"at the valence edge, where HSE06 gives that the charge +1": {"HSE06": 2.8, "r²SCAN": 3.19}, "at mid-gap, where HSE06 gives that the charge +1": {"HSE06": 3.64, "r²SCAN": 3.57}, "at the conduction edge, where HSE06 gives that the charge −1": {"HSE06": 3.58, "r²SCAN": 3.62}}}, "reaction_energy_at_mid-gap_eV": {"exchanging atoms with F₂ molecules": {"HSE06": -5.45, "HISS": -5.7, "r²SCAN": -5.5}, "from HF, giving off 1/2 H₂": {"HSE06": -2.54, "HISS": -2.66, "r²SCAN": -2.68}}, "effect on the gap of Si": {"bare, it has a deep level in the gap; with the passivant, it is neutral across the gap": ["HSE06", "HISS"], "bare, it is neutral across the gap; with the passivant, it is neutral across the gap": ["r²SCAN"]}, "lowest_held_charges_as_the_Fermi_level_rises_through_that_gap": {"bare": {"HSE06": ["+1", "0"], "HISS": ["+1", "0"], "TASK": ["0", "−1"], "r²SCAN": ["0"]}, "passivated": {"HSE06": ["0"], "HISS": ["0"], "r²SCAN": ["0"]}}, "charge_transition_levels_eV": {"bare": {"+1/0": {"HSE06": 0.27, "HISS": 0.39, "TASK": -0.16, "r²SCAN": 0.0}, "0/−1": {"HSE06": 1.13, "HISS": 1.49, "TASK": 0.88, "r²SCAN": 0.83}}, "passivated": "No deep level was found."}, "agreement_of_the_functionals": {"spread_of_the_binding_energy_at_mid-gap": "0.13 eV, or 2% of HSE06's binding energy", "all_give_the_reaction_with_the_elements_one_sign": true, "all_give_one_effect_on_the_gap": false}, "bare_at_mid-gap_in_HSE06": [{"charge": "0", "net_spin_moment_mu_B": 1, "atoms": [{"atom": "Si6", "bonds_angstrom": {"O109": 1.649, "Si9": 2.337, "Si16": 2.343}, "bond_angles_degrees": [106.3, 107.1, 112.5], "iao_charge": 0.53, "iao_charge_in_the_clean_stack": 0.7}], "largest_move_of_a_host_atom_angstrom": {"within 5 Å": 0.03, "beyond": 0.01}, "hirshfeld_spins": {"Si6": 0.59}, "hyperfine_couplings_MHz": [{"atom": "Si6", "isotope": "Si-29", "isotropic": -458.9, "principal_values": [-589.6, -395.0, -392.0]}, {"atom": "Si9", "isotope": "Si-29", "isotropic": -35.8, "principal_values": [-50.8, -29.3, -27.5]}, {"atom": "O109", "isotope": "O-17", "isotropic": -34.1, "principal_values": [-49.6, -26.7, -25.9]}, {"atom": "Si16", "isotope": "Si-29", "isotropic": -35.8, "principal_values": [-48.5, -30.5, -28.6]}], "localised_orbitals": [{"eV": -0.17, "spin": "up", "filling": 1.0, "share_on_the_near_atoms": 0.73, "largest_shares": {"Si6": 0.4, "Si9": 0.07, "Si16": 0.07}}, {"eV": 1.57, "spin": "down", "filling": 0.0, "share_on_the_near_atoms": 0.42, "largest_shares": {"Si6": 0.2, "Si9": 0.05, "Si16": 0.04}}], "included_correction_for_periodic_images_eV": 0.0}], "passivated_in_HSE06": [{"charge": "0", "net_spin_moment_mu_B": 0, "atoms": [{"atom": "F291", "bonds_angstrom": {"Si6": 1.597}, "iao_charge": -0.54}, {"atom": "Si6", "bonds_angstrom": {"F291": 1.597, "O109": 1.631, "Si9": 2.332, "Si16": 2.341}, "bond_angles_degrees": [106.9, 107.1, 107.5, 110.4, 111.0, 113.5], "iao_charge": 1.15, "iao_charge_in_the_clean_stack": 0.7}], "new_bonds_angstrom": {"Si6–F291": 1.6}, "largest_move_of_a_host_atom_angstrom": {"within 5 Å": 0.06, "beyond": 0.02}, "included_correction_for_periodic_images_eV": 0.0, "near_atoms_angstrom": {"Si6": [0.35, 0.3, 0.65], "F291": [-0.35, -0.3, -0.65], "O109": [1.45, 1.39, 0.15], "Si9": [1.52, -1.36, 1.81], "Si16": [-1.22, 1.43, 1.98], "Si3": [2.5, 2.54, 0.66], "O158": [0.74, -0.92, -3.52], "O117": [-2.93, 2.28, -0.67], "O194": [-1.26, 0.68, -3.58], "Si7": [-2.37, 2.98, 0.68], "Si1": [3.25, -2.4, 0.53], "Si22": [0.1, -2.68, 3.15], "Si263": [0.27, 0.54, -4.12], "Si21": [-2.6, 0.04, 3.26], "O115": [-2.84, -2.95, -0.91], "Si17": [2.81, 0.03, 3.27], "O178": [-3.19, -1.12, -2.71], "Si24": [0.1, 2.82, 3.33], "Si183": [-2.38, -0.45, -3.93]}}], "run_times": ["r²SCAN relaxation in our DFT code, 7 runs (289 to 290 atoms): 140 to 343 s each on 16 vCPUs (AMD EPYC).", "search of the defect's forms with the learned potential PET-MAD, 5 runs (289 to 291 atoms): 200 to 415 s each on 16 vCPUs (AMD EPYC, Intel Xeon).", "r²SCAN single point with a search for lower states in our DFT code, 4 runs (289 to 290 atoms): 177 to 361 s each on 32 vCPUs (AMD EPYC).", "r²SCAN rough single points on the proposed forms in our DFT code, 10 runs (289 to 291 atoms): 128 to 365 s each on 16 vCPUs (AMD EPYC, AMD EPYC 9755, Intel Xeon Platinum 8375C).", "HSE06 relaxation in our DFT code, 4 runs (289 to 290 atoms): 356 to 755 s each on 32 vCPUs (AMD EPYC).", "HSE06 single point with a search for lower states in our DFT code, 3 runs (289 to 290 atoms): 62 to 77 s each on one H200.", "HSE06 single point with a search for lower states in our DFT code, 4 runs (289 to 291 atoms): 73 to 76 s each on one H100.", "HISS single point with a search for lower states in our DFT code, 4 runs (289 to 290 atoms): 93 to 99 s each on one H200.", "TASK single point with a search for lower states in our DFT code, 4 runs (289 to 290 atoms): 187 to 525 s each on 32 vCPUs (AMD EPYC).", "r²SCAN relaxation in our DFT code, 23 runs (290 to 291 atoms): 14 to 35 s each on one H100.", "relaxations with a learned potential, and not DFT, 6 runs (290 to 291 atoms): 6 to 12 s each on one shared H100.", "r²SCAN single point with a search for lower states in our DFT code, 3 runs (290 to 291 atoms): 20 s each on one H100.", "HSE06 relaxation in our DFT code, 5 runs (290 to 291 atoms): 23 to 103 s each on one H100.", "HISS single point with a search for lower states in our DFT code (290 atoms): 95 s on one H100."]}